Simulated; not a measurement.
{"material": "P6₃/m Nb₃Se₄(10-10) on Pm-3m LaPd₃(110)", "family": "joints between two conductors", "design": {"substrate": "LaPd3", "film": "Nb3Se4", "fit": 1}, "method": "One abrupt interface between two stoichiometric slabs in vacuum, at 0 K, with the film strained to the substrate. Indices are on the axes of each space group's standard setting. Each crystal was relaxed beforehand in r²SCAN+rVV10 in VASP. The learned potential PET-MAD ranked its faces and endings, and with D3 chose the arrangement, and but for magnetic metals and some other magnets set the film's thinning and inner displacements and each slab's far face, which DFT holds as they are. r²SCAN+rVV10 in our DFT code (PAW, 480 eV, dipole correction) relaxed up to 6 Å on each side of the interface, and the same atoms of each slab alone, for up to three pairs of endings. The values are those of the pair with the highest work of separation less the cost of its two cuts, which is the potential's less what the bare slabs gain in DFT.", "check_against_measurements": {"summary": "The works were compared with published values for 30 pairs. The 6 pairs of solid elements, whose values rest on estimated surface energies, were 0.27 J/m² off (root mean square), but the 24 of a metal on a carbide, nitride or boride, mostly measured as liquid drops and then raised by 28% (the median by which the solid metals' calculated surface energies exceed their liquids' measured surface tensions), were 1.3 J/m² too high on average, and their differences hardly beat predicting none (1.15 against 1.26 J/m²). The work functions of 41 faces, nearly all of elements, were 0.31 eV off, and 0.11 eV too low on average. Works between other compounds, and the distance, are unchecked. About a fifth of the library was added after this comparison: most of its magnets, ordered alloys and semimetals, every crystal of over 24 atoms, and those with Pr, Nd or a noble gas.", "properties": {"work of separation": {"bar": "missed, with an error in a change of 1.18 J/m², against a bar of 0.45 and 1.44 for predicting no change", "least_change_taken_as_resolved": "1.45 J/m²"}, "contact potential": {"bar": "missed, with an error in a change of 0.41 eV, against a bar of 0.30 and 0.82 for predicting no change", "least_change_taken_as_resolved": "0.45 eV"}}}, "warnings": ["Nothing tests how far the two crystals would react in time, or whether this interface could be grown. Other faces, endings or oxygen contents can give very different values."], "caution": "Some of these results are doubtful; see the notes after them.", "substrate": {"formula": "LaPd3", "space_group": "Pm-3m", "lattice_lengths_A": [4.184, 4.184, 4.184], "face": "(110)", "cells_in_the_ending": 1, "outer_planes_before_relaxing": "Pd, LaPd at 1.5 Å, Pd₂ at 3.0 Å (the cut goes through a plane of Pd₂, and leaves it partly filled, with Pd)", "on_the_relaxed_bare_face": "each element's outermost atom lies at a depth of 0.0 Å for Pd and 0.9 Å for La", "bare_work_function_eV": 3.5}, "film": {"formula": "Nb3Se4", "space_group": "P6_3/m", "lattice_lengths_A": [10.063, 10.063, 3.47], "face": "(10-10)", "cells_in_the_ending": 1, "outer_planes_before_relaxing": "Nb, Se at 0.4 Å, Se at 1.5 Å, Nb at 1.9 Å", "on_the_relaxed_bare_face": "each element's outermost atom lies at a depth of 0.0 Å for Nb and 0.2 Å for Se", "note": "The lattice lengths are the unstrained crystal's, and the bare levels the strained film's.", "bare_work_function_eV": 3.72}, "fit": "2 cells of Nb₃Se₄(10-10) on 3 of LaPd₃(110), with [0001] along [1-11], in 74.3 Å² and 104 atoms; the film is strained by +4.4% and +1.8% in the plane and −2.2% along its normal", "values": {"work_of_separation_J_per_m2": 1.78, "shortest_distance_across_A": 2.57, "contact_potential_eV": 0.22}, "standard_errors": {"contact_potential_eV": 0.36, "shortest_distance_across_A": 0.08}, "definitions": {"work_of_separation_J_per_m2": "The energy to part the interface into two relaxed slabs, with the film still strained.", "shortest_distance_across_A": "The shortest distance between an atom of the substrate and one of the film.", "contact_potential_eV": "The film's work function less the substrate's, on the bare faces that join.", "standard_errors": "Rough allowances for tied endings, a field in a slab, charge in r²SCAN's bands or a semimetal's gap on the k-mesh. They aren't statistical, and leave out the method's own error."}, "search": ["the learned potential PET-MAD, with D3's dispersion, relaxed 128 placings of 6 pairs of endings, and has a work of separation of 1.86 J/m² for this one", "LaPd₃ ends, before relaxing and in one cell of its face, in Pd, LaPd at 1.5 Å, Pd₂ at 3.0 Å (the cut goes through a plane of Pd₂, and leaves it partly filled, with Pd)", "Nb₃Se₄ ends, before relaxing and in one cell of its face, in Nb, Se at 0.4 Å, Se at 1.5 Å, Nb at 1.9 Å"], "other_endings": ["in the same DFT with LaPd₃ ending in Pd₂, LaPd at 1.5 Å, Pd₂ at 3.0 Å, which ranks 0.02 J/m² behind: contact potential −0.49 eV and work of separation 1.78 J/m², with a bare work function of 4.21 eV for LaPd₃ and Se–Pd nearest across (its joined cell's furthest atom, of Pd, moved 0.70 Å)", "in the same DFT with Nb₃Se₄ ending in Se, Se₂ at 0.5 Å, Nb at 0.9 Å, Nb₂ at 1.9 Å, which ranks 0.07 J/m² behind: contact potential +1.48 eV and work of separation 1.70 J/m², with a bare work function of 4.98 eV for Nb₃Se₄ and Se–Pd nearest across (its joined cell's furthest atom, of Pd, moved 1.93 Å; less sure, for a rearranged joined cell)", "another pair of endings ties with the first, in this ranking or in the potential's alone, so its values could have come first"], "bonding": "shortest distance across 2.57 Å (Se–Pd, the film's atom first); contacts within 1.17 times their covalent radii and 0.7 Å of both atoms' shortest: Se–Pd 5.4 per nm² at 2.57–2.93 Å, Nb–Pd 8.1 per nm² at 2.65–2.98 Å, Se–La 4.0 per nm² at 3.22–3.69 Å", "structure": {"cell_A": [[4.184, 5.917, 0.0], [-8.368, 5.917, 0.0], [0.0, 0.0, 43.2]], "symbols": "Pd La Pd Pd Pd La Pd Pd Pd La Pd Pd Pd La Pd Pd Pd La Pd Pd Pd La Pd Pd Pd La Pd Pd Pd La Pd Pd Pd La Pd Pd Pd La Pd Pd Pd La Pd Pd Pd La Pd Pd Se Se Se Nb Nb Nb Nb Se Se Se Nb Se Se Nb Se Se Se Nb Nb Nb Nb Se Se Se Nb Se Se Nb Se Se Se Nb Nb Nb Nb Se Se Se Nb Se Se Nb Se Se Se Nb Nb Nb Nb Se Se Se Nb Se Se Nb", "substrate_atoms": 48, "positions_from_the_learned_potential_A": [[-2.09, 6.89, 7.62], [-4.18, 8.86, 8.53], [-4.18, 5.82, 8.89], [-2.09, 10.3, 10.15], [-2.09, 7.46, 10.25], [-4.18, 5.92, 11.69], [-4.18, 8.9, 11.61], [-2.09, 7.4, 13.14], [-2.09, 10.35, 13.14], [-4.18, 8.87, 14.6], [-4.22, 5.9, 14.7], [-2.14, 10.35, 16.27], [-2.1, 7.34, 16.02], [-4.22, 5.96, 17.73], [-4.35, 8.92, 17.44], [-2.14, 8.11, 18.62], [-6.28, 6.89, 7.62], [0.0, 2.94, 8.53], [-4.18, 11.74, 8.89], [2.09, 4.38, 10.15], [-6.27, 7.46, 10.25], [-4.18, 11.83, 11.69], [0.0, 2.98, 11.61], [-6.28, 7.4, 13.14], [2.09, 4.44, 13.14], [0.01, 2.94, 14.52], [-8.33, 5.89, 14.72], [2.1, 4.47, 16.04], [-6.29, 7.28, 16.15], [4.06, 5.93, 17.84], [-0.01, 2.81, 17.26], [1.9, 3.89, 18.78], [2.09, 6.89, 7.62], [0.0, 8.86, 8.53], [-0.0, 5.82, 8.89], [-2.09, 4.38, 10.15], [-2.09, 1.55, 10.25], [0.0, 5.92, 11.69], [-4.18, 2.98, 11.61], [-2.09, 1.48, 13.14], [-2.09, 4.44, 13.14], [-4.2, 2.98, 14.54], [0.0, 5.93, 14.64], [-2.08, 4.49, 16.05], [2.11, 7.33, 16.04], [0.12, 5.96, 17.64], [-4.08, 3.01, 17.36], [-1.93, 3.87, 18.79], [-4.16, 7.52, 35.58], [-0.5, 7.16, 35.23], [2.53, 5.01, 35.12], [0.01, 4.58, 34.56], [-3.61, 9.36, 33.86], [-2.72, 6.51, 33.71], [1.93, 5.43, 32.61], [-0.65, 5.04, 32.18], [-5.78, 8.67, 32.34], [-2.2, 8.36, 31.95], [-4.1, 9.71, 30.4], [2.17, 5.24, 29.93], [-4.15, 7.52, 28.98], [2.13, 3.05, 28.52], [0.17, 4.43, 27.08], [-4.63, 10.07, 26.58], [-1.41, 7.78, 26.57], [-3.97, 7.38, 26.24], [0.69, 6.28, 25.32], [1.5, 3.48, 25.07], [-2.19, 8.35, 24.2], [-4.74, 7.92, 23.82], [-1.53, 5.61, 23.74], [2.06, 5.34, 23.33], [0.19, 6.81, 21.91], [-2.03, 8.35, 21.52], [0.12, 4.5, 20.54], [-1.95, 6.1, 20.33], [-6.25, 4.56, 35.58], [-2.6, 4.2, 35.23], [0.44, 2.06, 35.12], [-2.09, 1.62, 34.56], [-5.7, 6.4, 33.86], [-4.81, 3.55, 33.71], [-0.16, 2.47, 32.61], [-2.74, 2.08, 32.18], [-7.87, 5.71, 32.34], [-4.29, 5.4, 31.95], [-6.2, 6.75, 30.4], [0.08, 2.28, 29.93], [-6.24, 4.56, 28.98], [0.04, 0.09, 28.52], [-1.92, 1.47, 27.08], [-6.73, 7.11, 26.58], [-3.5, 4.83, 26.57], [-6.06, 4.42, 26.24], [-1.4, 3.32, 25.32], [-0.58, 0.54, 25.09], [-4.29, 5.36, 24.17], [-6.84, 4.98, 23.84], [-3.6, 2.71, 23.84], [-0.07, 2.36, 23.32], [-2.05, 3.6, 21.82], [-4.14, 5.21, 21.36], [-2.0, 1.44, 20.29], [0.04, 8.84, 20.06]], "relaxed_positions_A": [[-2.09, 6.89, 7.62], [-4.18, 8.86, 8.53], [-4.18, 5.82, 8.89], [-2.09, 10.3, 10.15], [-2.09, 7.46, 10.25], [-4.18, 5.92, 11.69], [-4.18, 8.9, 11.61], [-2.09, 7.4, 13.14], [-2.09, 10.35, 13.14], [-4.18, 8.88, 14.61], [-4.23, 5.91, 14.71], [-2.12, 10.36, 16.3], [-2.07, 7.35, 16.02], [-4.21, 5.97, 17.73], [-4.33, 8.95, 17.45], [-2.12, 8.09, 18.58], [-6.28, 6.89, 7.62], [0.0, 2.94, 8.53], [-4.18, 11.74, 8.89], [2.09, 4.38, 10.15], [-6.27, 7.46, 10.25], [-4.18, 11.83, 11.69], [0.0, 2.98, 11.61], [-6.28, 7.4, 13.14], [2.09, 4.44, 13.14], [0.01, 2.93, 14.54], [-8.32, 5.9, 14.73], [2.09, 4.48, 16.05], [-6.3, 7.31, 16.19], [4.03, 5.97, 17.85], [-0.03, 2.83, 17.3], [1.91, 3.92, 18.78], [2.09, 6.89, 7.62], [0.0, 8.86, 8.53], [-0.0, 5.82, 8.89], [-2.09, 4.38, 10.15], [-2.09, 1.55, 10.25], [0.0, 5.92, 11.69], [-4.18, 2.98, 11.61], [-2.09, 1.48, 13.14], [-2.09, 4.44, 13.14], [-4.2, 2.99, 14.54], [0.0, 5.92, 14.64], [-2.08, 4.49, 16.08], [2.1, 7.35, 16.04], [0.1, 5.94, 17.65], [-4.07, 3.01, 17.37], [-1.96, 3.88, 18.84], [-4.18, 7.55, 35.58], [-0.52, 7.19, 35.23], [2.51, 5.05, 35.12], [-0.01, 4.62, 34.56], [-3.63, 9.39, 33.86], [-2.74, 6.54, 33.71], [1.91, 5.46, 32.61], [-0.67, 5.07, 32.18], [-5.8, 8.7, 32.33], [-2.22, 8.39, 31.95], [-4.12, 9.74, 30.4], [2.15, 5.27, 29.93], [-4.17, 7.55, 28.98], [2.11, 3.08, 28.52], [0.15, 4.46, 27.08], [-4.65, 10.1, 26.58], [-1.43, 7.82, 26.57], [-3.99, 7.41, 26.24], [0.67, 6.31, 25.32], [1.49, 3.51, 25.07], [-2.2, 8.4, 24.19], [-4.75, 7.94, 23.8], [-1.54, 5.64, 23.71], [2.06, 5.36, 23.34], [0.2, 6.85, 21.9], [-2.05, 8.38, 21.49], [0.13, 4.51, 20.54], [-1.95, 6.11, 20.34], [-6.27, 4.59, 35.58], [-2.62, 4.23, 35.23], [0.42, 2.09, 35.12], [-2.11, 1.66, 34.56], [-5.72, 6.43, 33.86], [-4.83, 3.58, 33.71], [-0.18, 2.51, 32.61], [-2.76, 2.11, 32.18], [-7.89, 5.74, 32.33], [-4.31, 5.43, 31.95], [-6.22, 6.78, 30.4], [0.06, 2.31, 29.93], [-6.26, 4.6, 28.98], [0.02, 0.13, 28.52], [-1.94, 1.5, 27.08], [-6.75, 7.14, 26.58], [-3.52, 4.86, 26.57], [-6.08, 4.45, 26.24], [-1.42, 3.35, 25.32], [-0.58, 0.56, 25.1], [-4.31, 5.39, 24.17], [-6.86, 5.01, 23.82], [-3.62, 2.73, 23.83], [-0.07, 2.36, 23.32], [-2.05, 3.57, 21.81], [-4.16, 5.22, 21.34], [-2.0, 1.44, 20.27], [0.01, 8.86, 20.03]], "largest_force_eV_per_A": 0.02}, "notes_on_the_results": {"warnings": ["The joined cell has rearranged, moving an atom of Pd in LaPd₃ by 2.3 Å, and another search could end elsewhere."]}, "run_times": ["structure search with the learned potential PET-MAD and D3 (104 atoms): 425 s on 16 vCPUs (AMD EPYC).", "r²SCAN+rVV10 relaxation of a slab in our DFT code, 7 runs (48 to 104 atoms): 35 to 257 s each on 16 vCPUs (AMD EPYC).", "r²SCAN+rVV10 single point of a slab in our DFT code, 7 runs (48 to 104 atoms): 63 to 584 s each on 16 vCPUs (AMD EPYC)."]}